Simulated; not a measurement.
{"formula": "Au2B2Se3S", "space_group": "C2", "property": "band gap under pressure", "method": {"name": "r²SCAN, from cells of slightly less and more volume with the shape and atoms relaxed, at 0 K", "program": "dft", "known_error": "In our tests of r²SCAN on nine mostly stiff crystals without moments, the gap's dE/d ln V was on average 1.0 eV from the measured one and its dE/dP 7 meV per GPa, though a soft crystal's error per GPa can be many times that."}, "notes": ["The slopes leave out spin–orbit coupling, which can change them.", "The remaining notes are on the crystal's structure and ground state.", "The gap in r²SCAN is typically 20 to 30% too narrow, by our tests."], "caution": "Some of these results are doubtful; see the notes after them.", "values": {"gap_slope_with_pressure_meV_per_GPa": null, "gap_slope_with_log_volume_eV": null, "least_direct_gap_slope_with_log_volume_eV": null, "hydrostatic_bulk_modulus_GPa": 89.6}, "structure": {"cell": {"a": 10.797, "b": 5.687, "c": 5.507, "beta": 120.98}, "sites": [["Au", "4c", 0.1133, 0, 0.7947], ["B", "4c", 0.1219, 0.5025, 0.3771], ["Se", "2a", 0, 0.69, 0], ["Se", "4c", 0.2313, 0.2325, 0.3024], ["S", "2b", 0, 0.3539, 0.5]], "relaxed_in": "r²SCAN", "starting_structure": "a guess, made by putting other elements into a structure that a learned potential had relaxed, and scaling its cell"}, "ground_state": {"method": "r²SCAN", "program": "dft", "energy_above_hull_meV_per_atom": 235, "band_gap_eV": 1.28, "band_gap_with_spin_orbit_eV": 1.21, "magnetic_order": "none"}, "notes_on_the_results": {"notes": ["With 2% less and more volume (steps of 0.02 in ln V), and the shape and atoms relaxed, the pressure changes by +1.88 and −1.71 GPa, which is a bulk modulus of 89.6 GPa. Each 1% of volume changes a by 0.38%, b by 0.26% and c by 0.24%, and the angles too.", "The r²SCAN gap changes by +44 meV when squeezed and by −59 meV when stretched. Those make no single slope. The squeezed side alone gives a dE/d ln V of −2.22 eV and the stretched side −2.97, and neither counts as a result.", "The least direct gap changes by +35 meV when squeezed and by −52 meV when stretched. Those make no single slope. The squeezed side alone gives a dE/d ln V of −1.77 eV and the stretched side −2.58, and neither counts as a result.", "A small strain leads to a lower energy, so the structure may be unstable, and these results are for it with its symmetry kept.", "The remaining notes are on the crystal's structure and ground state.", "The crystal's relaxation moved far from the starting structure."]}, "run_times": {"this_property": ["r²SCAN relaxation in a fixed cell, 7 runs (8 atoms, 245 k-points): from 13 s (4 steps) to 21 s (6 steps) on 16 vCPUs (AMD EPYC), summing to 1.9 min.", "r²SCAN single point with band energies, 3 runs (8 atoms): from 11 s (72 k-points, bands at 43 k-points) to 16 s (4×4×4 k-mesh, bands at 77 k-points) on 4 vCPUs (AMD EPYC), summing to 38 s.", "Together these used 33 vCPU-minutes."]}}